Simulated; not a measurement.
{"material": "amorphous Sn₇₃W₁₄Zn₁₃ oxide", "family": "amorphous oxide semiconductors", "design": {"base": "Sn", "second": "Zn", "second_percent": 13, "third": "W", "third_percent": 14, "fourth": null, "fourth_percent": 0}, "nominal_atomic_percent": {"O": 66.78, "Sn": 24.25, "W": 4.65, "Zn": 4.32}, "method": "One cell of this glass, which learned potentials quenched from the melt and DFT then relaxed. One cell's values scatter about the glass's. Springs kept the hot anions from pairing. So fast a quench leaves more disorder than a real glass has, and the composition may really crystallise or unmix. VASP then calculated the cells in r²SCAN+rVV10 at one k-point, without spin. A cell counts as relaxed if no force is over 0.15 eV/Å. A learned potential proposes how the ions follow a strain or a field, and directions in which it slides are pinned. That can leave one cell's modulus a fifth too high. The moduli are Voigt's averages, an upper bound. Neighbours are counted within 1.32 times the cation's usual distance to its three nearest anions, and their means are over the cations. The mean bond length averages each kind of bond's median. The formation energy is from the elements' crystals and molecules, whose runs had their own cutoff and k-meshes, with no correction. The electrons' responses are plain r²SCAN's. ε∞ is from our DFT code, by perturbation theory on a 3×3×3 mesh, with the cells as VASP had relaxed them. The ions' part of κ is VASP's, with Born charges from a finite field at one k-point. The spectrum is VASP's, of independent electrons on a 3×3×3 mesh, with the empty bands raised by HSE06's shift. Tauc's line is fitted where α is 30,000 to 200,000 per cm, and no gap is given where it ends well below the cells' lowest transitions. The index is at 633 nm, from our DFT code's ε∞, with that spectrum's dispersion.", "check_against_measurements": {"summary": "Against measurements on dense films and bulk glasses of oxides and oxynitrides, this method's mean error, and its root-mean-square error in a change, were: density 1% low and 5% (45 cases); Young's modulus 18% low and 21% (29 cases); index 1% high and 3% (34 cases); dielectric constant κ 3% low and 37% (76 cases); Tauc gap 13% low and 23% (31 cases, and 1 with no value). Over amorphous materials of all sorts, they were 1% high and 2% for 50 bond lengths, and 1% high and 13% for 53 coordination numbers. No formation energy or thermal conductivity was compared. Those cases had ε∞ from VASP's finite field at one k-point, so the index and κ with our DFT code's ε∞ haven't been compared with measurements.", "properties": {"density": {"bar": "met", "least_change_taken_as_resolved": "12%"}, "Young's modulus": {"bar": "missed, with an error in a change of 21% (23% among films), against a bar of 11% and 64% for predicting no change", "least_change_taken_as_resolved": "26%"}, "refractive index": {"bar": "missed, with an error in a change of 4.1% among films, against a bar of 3.5% and 19% for predicting no change", "least_change_taken_as_resolved": "7%"}, "dielectric constant κ": {"bar": "missed, with an error in a change of 37% (45% among films), against a bar of 15% and 90% for predicting no change", "least_change_taken_as_resolved": "57%"}, "mean bond length": {"bar": "missed, with an error in a change of 2.7% among films, against a bar of 2% and 22% for predicting no change", "least_change_taken_as_resolved": "4%"}, "mean coordination number": {"bar": "missed, with an error in a change of 13% (15% among films), against a bar of 10% and 69% for predicting no change", "least_change_taken_as_resolved": "17%"}}}, "atoms_in_the_cell": {"O": 67, "Sn": 24, "W": 5, "Zn": 4}, "density_g_per_cm3": 6.543, "youngs_modulus_gpa": 111.443, "mean_coordination": 5.758, "mean_bond_length_angstrom": 2.051, "formation_energy_ev_per_atom": -1.797, "static_dielectric_constant": 15.693, "refractive_index": 2.12, "tauc_gap_ev": 2.919, "bulk_modulus_gpa": 94.569, "shear_modulus_gpa": 42.745, "electronic_dielectric_constant": 4.28, "hse06_gap_between_levels_at_gamma_ev": 2.755, "failures": [], "structure_from_the_learned_potential": {"cubic_cell_side_angstrom": 10.907, "positions_angstrom": {"O": [[0.396, 5.322, 6.687], [7.729, 0.547, 1.598], [3.017, 7.608, 8.037], [5.056, 3.961, 10.627], [2.133, 6.864, 3.354], [1.197, 2.723, 10.287], [5.534, 0.524, 0.374], [9.758, 3.489, 9.38], [6.611, 9.244, 2.286], [8.102, 9.629, 7.995], [7.007, 5.6, 3.059], [7.688, 9.814, 10.565], [4.839, 6.399, 0.603], [7.467, 7.704, 4.425], [6.018, 0.123, 8.793], [1.127, 10.587, 5.98], [1.102, 4.299, 4.217], [2.46, 4.528, 1.283], [1.503, 9.516, 3.057], [2.94, 5.557, 6.104], [1.544, 1.259, 3.59], [4.41, 7.807, 2.752], [5.101, 8.881, 9.858], [5.248, 6.21, 8.751], [9.146, 1.76, 3.877], [1.454, 8.13, 5.535], [3.489, 2.721, 4.169], [4.591, 1.284, 6.237], [7.533, 5.1, 10.815], [10.539, 5.046, 0.547], [4.603, 5.093, 3.029], [6.092, 8.339, 7.315], [10.086, 8.313, 0.284], [8.682, 5.43, 5.367], [9.433, 7.747, 6.663], [10.069, 2.417, 6.828], [9.681, 9.966, 2.899], [3.479, 10.296, 7.822], [9.087, 0.934, 9.054], [9.559, 4.744, 2.951], [8.055, 4.453, 7.795], [7.625, 7.38, 9.628], [3.558, 10.331, 4.912], [2.694, 4.584, 9.084], [6.662, 10.333, 5.534], [4.066, 10.448, 2.316], [9.227, 10.228, 5.465], [5.74, 5.764, 5.717], [4.41, 7.921, 5.322], [0.178, 2.638, 1.856], [2.628, 10.291, 0.026], [7.478, 1.72, 6.953], [6.197, 3.073, 1.937], [5.442, 3.804, 7.568], [10.105, 6.203, 9.111], [10.363, 7.231, 4.107], [6.799, 2.954, 4.916], [3.92, 1.768, 9.319], [8.648, 7.031, 1.83], [2.965, 2.051, 1.364], [6.008, 0.967, 3.578], [0.351, 0.01, 0.954], [0.67, 9.324, 8.842], [2.314, 7.542, 0.27], [1.95, 2.383, 6.801], [7.025, 2.553, 9.358], [9.181, 2.11, 0.494]], "Sn": [[2.645, 1.153, 5.426], [2.04, 4.228, 7.298], [3.182, 3.266, 10.544], [2.157, 0.245, 1.872], [3.05, 8.656, 4.001], [10.85, 9.51, 4.531], [3.195, 6.376, 1.733], [5.327, 3.123, 3.669], [4.504, 6.736, 6.977], [7.53, 0.954, 10.516], [1.184, 6.112, 4.943], [5.493, 1.87, 7.862], [1.881, 9.18, 7.344], [1.931, 3.211, 2.843], [6.039, 4.931, 1.314], [9.473, 5.92, 7.294], [0.94, 9.058, 10.752], [6.349, 4.601, 9.181], [9.176, 6.514, 10.8], [7.874, 8.826, 6.089], [5.668, 6.817, 4.01], [7.729, 1.033, 4.995], [4.169, 10.684, 9.713], [9.739, 0.972, 2.179]], "W": [[8.887, 2.402, 8.056], [8.866, 6.146, 3.598], [10.599, 3.328, 0.112], [6.911, 8.918, 9.113], [5.846, 10.801, 2.122]], "Zn": [[7.022, 4.407, 6.076], [3.904, 7.244, 9.882], [4.915, 10.123, 6.337], [8.616, 8.999, 1.589]]}}, "structure_relaxed_by_dft": {"cubic_cell_side_angstrom": 10.899, "positions_angstrom": {"O": [[0.406, 5.313, 6.684], [7.71, 0.536, 1.626], [3.009, 7.601, 8.028], [5.055, 3.945, 10.628], [2.145, 6.865, 3.354], [1.191, 2.731, 10.279], [5.528, 0.523, 0.372], [9.701, 3.489, 9.413], [6.604, 9.229, 2.331], [8.11, 9.626, 7.986], [7.003, 5.602, 3.048], [7.689, 9.825, 10.567], [4.84, 6.394, 0.6], [7.478, 7.695, 4.426], [6.013, 0.104, 8.769], [1.132, 10.588, 5.974], [1.09, 4.309, 4.197], [2.458, 4.527, 1.279], [1.5, 9.505, 3.052], [2.953, 5.56, 6.086], [1.527, 1.252, 3.582], [4.416, 7.798, 2.742], [5.096, 8.87, 9.855], [5.26, 6.208, 8.738], [9.137, 1.759, 3.891], [1.46, 8.126, 5.536], [3.476, 2.713, 4.162], [4.59, 1.291, 6.222], [7.53, 5.098, 10.81], [10.529, 5.058, 0.549], [4.597, 5.074, 3.029], [6.094, 8.338, 7.317], [10.077, 8.302, 0.268], [8.679, 5.421, 5.363], [9.443, 7.743, 6.661], [10.091, 2.432, 6.86], [9.681, 9.95, 2.891], [3.478, 10.28, 7.814], [9.064, 0.93, 9.061], [9.533, 4.732, 2.929], [8.049, 4.435, 7.787], [7.623, 7.396, 9.64], [3.567, 10.336, 4.895], [2.714, 4.594, 9.082], [6.657, 10.317, 5.514], [4.047, 10.414, 2.303], [9.236, 10.224, 5.461], [5.745, 5.773, 5.712], [4.415, 7.93, 5.315], [0.166, 2.641, 1.866], [2.623, 10.284, 0.02], [7.478, 1.718, 6.946], [6.222, 3.061, 1.934], [5.427, 3.803, 7.558], [10.088, 6.179, 9.093], [10.367, 7.216, 4.098], [6.793, 2.963, 4.899], [3.922, 1.767, 9.31], [8.64, 7.037, 1.832], [2.973, 2.045, 1.366], [5.969, 0.966, 3.583], [0.345, 0.016, 0.948], [0.666, 9.308, 8.84], [2.301, 7.534, 0.277], [1.966, 2.389, 6.799], [7.008, 2.548, 9.355], [9.161, 2.103, 0.52]], "Sn": [[2.641, 1.149, 5.421], [2.065, 4.237, 7.293], [3.178, 3.26, 10.541], [2.152, 0.244, 1.868], [3.062, 8.66, 3.988], [10.85, 9.49, 4.527], [3.194, 6.371, 1.728], [5.314, 3.109, 3.655], [4.508, 6.746, 6.972], [7.527, 0.973, 10.536], [1.185, 6.114, 4.935], [5.485, 1.865, 7.853], [1.871, 9.177, 7.338], [1.928, 3.209, 2.839], [6.034, 4.921, 1.311], [9.469, 5.906, 7.271], [0.936, 9.056, 10.75], [6.341, 4.593, 9.177], [9.167, 6.51, 10.786], [7.885, 8.828, 6.085], [5.674, 6.822, 4.008], [7.699, 1.045, 4.99], [4.167, 10.676, 9.705], [9.729, 0.968, 2.195]], "W": [[8.875, 2.408, 8.061], [8.856, 6.145, 3.583], [10.586, 3.33, 0.127], [6.902, 8.933, 9.102], [5.833, 10.78, 2.127]], "Zn": [[7.01, 4.405, 6.076], [3.895, 7.23, 9.868], [4.919, 10.11, 6.335], [8.608, 9.004, 1.562]]}}, "run_times": ["r²SCAN response to a field in our DFT code, 4 runs (100 to 101 atoms): 30 to 32 s each on one H100."]}